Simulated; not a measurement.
{"title": "Selective deposition: binding and first reactions of CF₃C₂H₄SH [3,3,3-trifluoropropanethiol] on bare Ru(0001)", "notation": "A star marks what is bound to the surface.", "series": [{"series": "Selective deposition: CF₃C₂H₄SH [3,3,3-trifluoropropanethiol] on each surface", "what_changes": "the surface"}, {"series": "Selective deposition: each inhibitor on bare Ru(0001)", "what_changes": "the inhibitor"}], "method": {"slab": "The slab was cut from the bulk crystal, with 4 atomic layers. The lowest 2 are held at the bulk's places. For this record DFT relaxed all but the 32 held atoms of the slab's 64 (Ru₆₄), in a periodic cell of 10.79 by 10.79 Å at 120° (1.01 nm²) that is 25 Å high.", "dft": "Plane-wave PAW DFT, with a cutoff of 570 eV (around which the plane waves fade out), a 3×3 mesh of k-points shifted from Γ by 0.5 and 0.5 of a step, Gaussian smearing of 0.2 eV and a dipole correction. Each gas is one molecule in a box, at the same cutoff. Structures were converged on r²SCAN+rVV10's own forces, to 0.03 eV/Å unless a doubt says otherwise, by our optimiser, in which a learned potential only chooses the next point. Each energy is then a single point with a search for lower electronic states, magnetic ones included. The values in optB88-vdW, rev-vdW-DF2 and RPBE are such single points on r²SCAN+rVV10's structures, and not those methods' own minima or saddles. RPBE has no dispersion term, so can put a state that dispersion binds, as it does a large adsorbed molecule, far too high.", "search_for_poses": "Poses of the whole molecule were proposed by the learned potential PET-MAD-S 1.6.0 and another learned potential, from 240 starts and by brief heating. DFT relaxed 6 of the lowest. The bound state is the lowest that stayed whole, of those and of the reactions' own starts, and a lower one may exist.", "search_for_reactions": "The sorts of reaction were chosen by rule, from the molecule's groups and the face's sites. Each was searched with the potential PET-MAD (PET-MAD-S 1.6, learned from r²SCAN without spin), with D3(BJ) added, from many docked starts at a few sites of each kind and from the lowest poses, by climbing from half-made bonds and by driving them. DFT followed the likeliest paths of the likeliest sorts, going by their tops and by how firmly their products are held. A product is its own path's, and a lower one may lie at another site. A saddle has a negative curvature in DFT, and was followed down on both sides. No barrier was searched for between the gas, the bound state and a path's own start. A lower path, or another reaction altogether, may exist.", "warnings": "The optimiser's points go through the program's interface for dynamics, which can warn of a trajectory's energy whenever the search jumps to an unrelated structure. A real change of electronic state at a given structure shows against its single point, and is then listed as a doubt.", "states": "All of these are r²SCAN+rVV10's, unless a key names another method. An atom's number is its place in the cell, and a bonded neighbour is any atom within about 1.3 times the sum of the covalent radii, which at a saddle can be a mere contact. Energies count from the surface before the step, with any arriving gas far away. An imaginary wavenumber is from DFT's curvature along a direction that the optimiser's model gave, so its size is a lower limit. Where a molecule has no bound empty level, its LUMO is a state of its box. A d band's centre is taken from 10 eV below the Fermi level to 5 eV above. The dipole is the whole cell's, and is positive where its positive end is on top. Positions are those of the molecule and the atoms that hold it, with the vacuum along +z."}, "known_errors": ["This method's transition states missed our check against measurements: r²SCAN+rVV10 put 18 of 19, mostly of small molecules on silicon and metals, lower against the gas than experiments do, and was off by 0.38 eV on average (76% of their mean size, or 3.7 decades in a rate at 250 °C), and rev-vdW-DF2 by 0.30 eV (59%). A second check judged r²SCAN+rVV10's mean errors by pass marks that we fixed beforehand. Its measurements are mostly of small molecules, and its desorptions mostly of weakly bound ones, near 200 K. The 55 free-energy barriers to desorption from metals were 22% off, mostly too high, which passes, but is no better than guessing one value for all (rev-vdW-DF2 was 30% off, mostly too low, and misses). Without Au and Ag r²SCAN+rVV10's error is 32%, which would miss. The 31 on bare oxides and graphite were 18% off, which passes (rev-vdW-DF2 was 29% off, and misses). The 20 prefactors of desorption were 1.5 decades off, mostly too high, which only just passes, but is no better than guessing one value for all. The 16 free-energy barriers to a first reaction on metals were 26% off, mostly too low, which misses (rev-vdW-DF2 was 26% off, mostly too low, and misses). The 14 free-energy barriers to a layer's decomposition on metals were 51% off, mostly too high, which misses, and is no better than guessing one value for all (rev-vdW-DF2 was 50% off, and misses). The worst was four times too high, in a perfect layer that left its fragments no free site, and 3 more layers gave no value. The 10 chances that a precursor reacts at a collision were 4.2 decades off, too high in 8, which misses, and is no better than guessing one value for all (rev-vdW-DF2 was 4.0 decades off, too high in 8, and misses). About half of those references are our estimates from the dose that saturates a face, whereas the calculation is for its best site. The 12 chances that H₂ or CH₄ reacts at a collision with a metal were 1.6 decades off, too high in 12, which passes (rev-vdW-DF2 was 1.0 decades off, too high in 10, and passes). The 43 full layers' densities were 27% off, which misses. On metals the outcome was right for 42 of 43 molecules that react on heating, and 18 of 27 that leave whole, which misses. Another 5 of its slowest cases hadn't ended. No rate was checked for a precursor of Mo, Ru or Hf, on a native oxide, or for any precursor on a layer.", "In r²SCAN+rVV10, 39 bound states moved by 0.02 eV on average (1% of the binding), and by 0.2 eV at most. The tops of 34 fastest reactions moved by 0.11 eV (11% of the barrier): four were lower by 0.1 to 0.5 eV, and three were higher, the worst by 0.8 and 1.2 eV. Once a slower reaction's top fell by 0.5 eV, which made it the fastest. Both searches share their potentials and their rules for sites, so they can miss the same path.", "Outside the rates, energies are electronic ones, extrapolated to no smearing, with no zero-point, thermal or entropy terms and no spin–orbit coupling. They hold for this slab and coverage, and the slab's size wasn't varied for this case.", "The face is one ideal slab, without steps, defects or impurities other than any that its description names, and it carries one such molecule in each cell.", "These are calculated steps on ideal slabs, and no forecast of whether or where a film grows, even where the methods agree. A rule that we built on such steps called 22 of 50 published cases of selective deposition rightly (44%), where always saying “no selectivity” gets 25."], "binding": {"value": {"quantity": "adsorption energy, which is negative where it binds. With its sign turned it's the barrier to desorption, if none lies in the way of adsorption", "eV": {"r²SCAN+rVV10": -1.94, "optB88-vdW": -1.61, "rev-vdW-DF2": -1.66, "RPBE": -0.57}, "agreement": "The slab's 3 methods with dispersion agree on the sign, and span 0.33 eV, or 17% of r²SCAN+rVV10's value. RPBE, without dispersion, has the same sign as r²SCAN+rVV10."}, "relaxed_poses_above_the_lowest_in_r²SCAN+rVV10_eV": "0.00 (it reacted), 0.27 (it reacted), 1.39, 1.48, 1.68, 1.69. These are the relaxations' own energies, before any search for a lower magnetic state.", "held_by": "2 bonds between its S and the face's Ru", "shortest_distances_Å": {"its S to the face's Ru": 2.3}, "states": {"the surface alone": {"bonded_neighbours_Å": {"Ru49": "9 Ru at 2.57 to 2.70", "Ru50": "9 Ru at 2.57 to 2.70"}, "bader_charges_e": {"Ru49": -0.06, "Ru50": -0.06}, "work_function_eV": 5.15, "d_band_centres_from_the_fermi_level_eV": {"Ru49": -1.65, "Ru50": -1.65}, "dipole_e_Å": 0.02}, "the free molecule": {"bonded_neighbours_Å": {"S71": "H76 1.34, C70 1.82"}, "bader_charges_e": {"S71": 0.03}, "homo_lumo_gap_eV": {"r²SCAN+rVV10": 5.52}}, "the bound molecule": {"bonded_neighbours_Å": {"Ru49": "S71 2.30, 9 Ru at 2.62 to 2.77", "Ru50": "S71 2.32, 9 Ru at 2.62 to 2.76", "S71": "H76 1.36, C70 1.85, Ru49 2.30, Ru50 2.32"}, "bader_charges_e": {"Ru49": 0.02, "Ru50": 0.02, "S71": -0.07, "sum over the atoms from the gas": -0.02}, "work_function_eV": 4.54, "dipole_e_Å": 0.36}}, "vibrations": {"method": "r²SCAN+rVV10, harmonic, with imaginary wavenumbers written as negative", "moving_atoms": "C3H5F3S", "zero_point_energy_less_the_reactants_eV": 0.03, "wavenumbers_per_cm": [3094, 3075, 3001, 2986, 2486, 1435, 1425, 1389, 1306, 1258, 1233, 1196, 1136, 1075, 1038, 973, 898, 835, 766, 621, 605, 554, 545, 529, 450, 369, 311, 264, 234, 201, 117, 75, 69, 27, 18, 17]}, "positions_Å": "Ru49 1.34 0.76 12.36; Ru50 -0.02 3.13 12.37; F65 1.23 -0.30 16.28; C66 2.23 0.38 16.88; F67 1.70 0.95 17.98; F68 3.14 -0.51 17.28; C69 2.84 1.41 15.96; C70 1.89 2.49 15.51; S71 0.68 1.93 14.23; H72 3.26 0.88 15.10; H73 3.68 1.86 16.50; H74 2.43 3.29 15.01; H75 1.31 2.92 16.33; H76 -0.21 1.37 15.08"}, "reactions": [{"sort": "scission of its S–H bond", "equation": "CF₃C₂H₄SH → C₃H₄F₃S* + H*, by S–H scission", "reacting_bonds": {"where_the_path's_search_began": "with the molecule's H brought to a Ru atom bonded to nine Ru, and its S to a Ru atom bonded to nine Ru", "bonds_to_break": ["S71–H76"], "pairs_that_the_search_drew_together": ["H76–Ru55", "S71–Ru51"]}, "outcome": "No barrier was found along this path. DFT followed it downhill to the reacted state. It starts 0.33 eV below the reactants apart, with the gas's nearest atom 3.3 Å from one of the surface's.", "doubts": ["Some of these results are doubtful; see the notes after them."], "values": [{"quantity": "reaction energy with all the products on the surface, from the reactants apart", "eV": {"r²SCAN+rVV10": -3.33, "optB88-vdW": -2.82, "rev-vdW-DF2": -2.95, "RPBE": -1.89}, "agreement": "The slab's 3 methods with dispersion agree on the sign, and span 0.51 eV, or 15% of r²SCAN+rVV10's value. RPBE, without dispersion, has the same sign as r²SCAN+rVV10."}], "states": [{"state": "the path's start", "is": "no minimum, but the point from which DFT's free relaxation began, as the potential's search placed it", "energy_eV": -0.33, "lengths_Å": {"S71–H76": 1.35, "H76–Ru55": 3.29, "S71–Ru51": 3.94}}, {"state": "the path's end", "is": "a minimum", "energy_eV": -3.33, "lengths_Å": {"S71–H76": 3.21, "H76–Ru55": 1.83, "S71–Ru51": 2.3}, "bonded_neighbours_Å": {"Ru51": "S71 2.30, 9 Ru at 2.59 to 2.81", "Ru55": "H76 1.83, S71 2.29, 9 Ru at 2.63 to 2.78", "S71": "C70 1.84, Ru56 2.28, Ru55 2.29, Ru51 2.30", "H76": "Ru55 1.83, Ru59 1.92, Ru54 1.92"}, "bader_charges_e": {"Ru51": 0.05, "Ru55": 0.14, "S71": -0.36, "H76": -0.28, "sum over the atoms from the gas": -0.55}, "work_function_eV": 5.01, "dipole_e_Å": 0.09, "other_bonds_since_the_reactants": "Ru54–H76, Ru55–S71, Ru56–S71 and Ru59–H76 formed"}], "positions_Å": {"the path's end": "Ru51 -1.41 5.42 12.35; Ru54 2.70 3.09 12.32; Ru55 1.38 5.44 12.39; Ru56 0.00 7.86 12.34; Ru59 4.07 5.46 12.32; F65 2.23 6.10 17.98; C66 2.07 7.30 17.38; F67 1.14 7.97 18.09; F68 3.23 7.97 17.51; C69 1.68 7.16 15.93; C70 0.38 6.41 15.77; S71 -0.03 6.28 13.99; H72 2.50 6.64 15.42; H73 1.61 8.16 15.51; H74 -0.46 6.92 16.24; H75 0.44 5.38 16.14; H76 2.69 4.68 13.41"}, "notes_on_the_results": {"doubts": ["The program warned of the electronic state or energy of the path's start (density in vacuum)."]}}, {"sort": "scission of one of its C–H bonds", "equation": "CF₃C₂H₄SH → C₃H₄F₃S* + H*, by C–H scission", "reacting_bonds": {"where_the_path's_search_began": "at a C bonded to one C, two H and one S, over one Ru atom", "bonds_to_break": ["C70–H75"], "pairs_that_the_search_drew_together": ["H75–Ru50", "C70–Ru50"]}, "outcome": "One saddle was found on the path. The product has a lower form, which a learned potential found and DFT relaxed, and the way to it wasn't calculated. The reaction energy is that form's.", "values": [{"quantity": "barrier, from the bound molecule to the highest saddle", "eV": {"r²SCAN+rVV10": 0.57, "optB88-vdW": 0.71, "rev-vdW-DF2": 0.59, "RPBE": 0.82}, "agreement": "The slab's 3 methods with dispersion span 0.14 eV, or 25% of r²SCAN+rVV10's value."}, {"quantity": "energy of the highest saddle, from the reactants apart", "eV": {"r²SCAN+rVV10": -1.37, "optB88-vdW": -0.9, "rev-vdW-DF2": -1.07, "RPBE": 0.26}, "agreement": "The slab's 3 methods with dispersion agree on the sign, and span 0.47 eV, or 34% of r²SCAN+rVV10's value. RPBE, without dispersion, has the opposite sign to r²SCAN+rVV10."}, {"quantity": "reaction energy with all the products on the surface, from the reactants apart", "eV": {"r²SCAN+rVV10": -2.29, "optB88-vdW": -1.77, "rev-vdW-DF2": -1.93, "RPBE": -0.57}, "agreement": "The slab's 3 methods with dispersion agree on the sign, and span 0.52 eV, or 23% of r²SCAN+rVV10's value. RPBE, without dispersion, has the same sign as r²SCAN+rVV10."}], "states": [{"state": "the saddle", "is": "a saddle", "energy_eV": -1.37, "lengths_Å": {"C70–H75": 1.44, "H75–Ru50": 1.68, "C70–Ru50": 2.31}, "imaginary_wavenumber_per_cm": 909, "bonded_neighbours_Å": {"Ru50": "H75 1.68, C70 2.31, 9 Ru at 2.63 to 2.76, S71 2.74", "C70": "H74 1.09, C69 1.52, S71 1.81, Ru50 2.31", "H75": "Ru50 1.68"}, "bader_charges_e": {"Ru50": 0.06, "C70": -0.22, "H75": 0.0, "sum over the atoms from the gas": -0.18}, "work_function_eV": 4.81, "dipole_e_Å": 0.2, "other_bonds_since_the_reactants": "Ru49–S71, Ru50–S71 and Ru61–S71 formed"}, {"state": "the settled product", "bonded_neighbours_Å": {"Ru50": "C70 2.17, 9 Ru at 2.61 to 2.76, S71 2.77", "C70": "H74 1.09, C69 1.51, S71 1.79, Ru50 2.17", "H75": "Ru51 1.89, Ru52 1.90, Ru56 1.90"}, "bader_charges_e": {"Ru50": 0.13, "C70": -0.25, "H75": -0.29}, "work_function_eV": 5.05, "dipole_e_Å": 0.07}]}], "other_sorts_that_were_searched": [{"sort": "scission of its C–S bond", "equation": "CF₃C₂H₄SH → SH* + C₃H₄F₃*", "outcome": "The potential ranked it behind those above, so DFT didn't follow it."}], "rates": {"about": "Rates are by transition-state theory, from each named method's energies on r²SCAN+rVV10's structures, with a value for each temperature. The spread is the range of the methods' logarithms. rev-vdW-DF2 and optB88-vdW are close kin, so their agreement shows little. Gases are ideal, with their translation, rigid rotation, symmetry number and spin. Calculated vibrations are r²SCAN+rVV10's harmonic ones, of the whole molecule and of the surface's light atoms that it engages. A small imaginary one counts as real, and any under 50 cm⁻¹ is raised to that. Estimated vibrations come from a rule of ours, which turns a gas's rigid motions into soft vibrations and is fitted to calculated ones, so their prefactors are only typical ones. On 919 calculated states, most of them outside that fit, it misses the free energy's thermal part by 12% on average (about 13-fold in a rate at 280 °C), and by far more with bulky ligands, so it's shifted to match a like calculated state where there is one. Every site is taken to cover 0.2 nm², to match the calculated one, to ignore its neighbours and to trap each molecule that strikes it while it's empty. Desorption follows from that by detailed balance. “At once” marks a constant over kT/h, about 10¹³ s⁻¹, where this theory fails and no spread is given. A reaction's rate is how fast an unreacted site is converted for good, if that were its only reaction. A product can fall back until its by-product leaves, or until a further step uses it up, which is assumed to take a second. Only the time that a site spends unreacted is counted, so a rate can exceed that step's. A reaction with no barrier, whose product lies below the bound molecule, is taken straight from the gas, with no wait as that molecule, so its rate is an upper limit. An H atom that splits off an arriving molecule on a metal is assumed not to return. The rate includes the wait for a molecule, so it can't exceed the collisions, and methods that all reach that limit may still differ on the barrier. Tunnelling, other conformers and a weakly bound molecule's free gliding are left out, so the spread isn't the whole error. These are single steps on an ideal face, and not rates of growth.", "celsius": [150, 250, 350, 450], "gas_pressure_Pa": 10, "log10_collisions_with_a_site_per_second": [4.4, 4.3, 4.3, 4.2], "the_whole_molecule": {"vibrations": "calculated", "entropy_of_adsorption_J_per_mol_K_at_250_C_and_1_bar": -200, "desorption": {"log10_prefactor_per_second_at_250_C": 18.5, "arrhenius_activation_energy_eV_at_250_C": {"r²SCAN+rVV10": 1.85, "rev-vdW-DF2": 1.58, "optB88-vdW": 1.52}, "log10_rate_constant_per_second": {"r²SCAN+rVV10": [-3.5, 0.7, 3.5, 5.6], "rev-vdW-DF2": [-0.3, 3.3, 5.8, 7.5], "optB88-vdW": [0.4, 3.9, 6.2, 7.9], "spread": [3.9, 3.2, 2.7, 2.3]}}, "log10_share_of_sites_taken_if_it_did_not_react": {"r²SCAN+rVV10": [0.0, 0.0, -0.1, -1.4], "rev-vdW-DF2": [0.0, 0.0, -1.5, -3.2], "optB88-vdW": [0.0, -0.1, -1.9, -3.6], "spread": [0.0, 0.1, 1.8, 2.2]}}, "reactions": [{"equation": "CF₃C₂H₄SH → C₃H₄F₃S* + H*, by S–H scission", "note": "No barrier was found on the path to its product, so its rate is an upper limit.", "vibrations": "calculated", "log10_chance_that_a_colliding_molecule_reacts_before_it_leaves": {"r²SCAN+rVV10": [0.0, 0.0, 0.0, 0.0], "rev-vdW-DF2": [0.0, 0.0, 0.0, 0.0], "optB88-vdW": [0.0, 0.0, 0.0, 0.0], "spread": [0.0, 0.0, 0.0, 0.0]}, "log10_rate_per_site_per_second_if_it_were_the_only_reaction": {"r²SCAN+rVV10": [4.4, 4.3, 4.3, 4.2], "rev-vdW-DF2": [4.4, 4.3, 4.3, 4.2], "optB88-vdW": [4.4, 4.3, 4.3, 4.2], "spread": [0.0, 0.0, 0.0, 0.0]}}, {"equation": "CF₃C₂H₄SH → C₃H₄F₃S* + H*, by C–H scission", "note": "By r²SCAN+rVV10 at 250 °C its H could return within a second, so its rate holds only if that H is carried off.", "vibrations": "calculated and estimated", "over_its_transition_state_from_the_bound_molecule": {"log10_prefactor_per_second_at_250_C": 13.0, "log10_rate_constant_per_second": {"r²SCAN+rVV10": [6.5, 7.7, 8.5, 9.2], "rev-vdW-DF2": [6.2, 7.5, 8.4, 9.0], "optB88-vdW": [4.8, 6.4, 7.4, 8.2], "spread": [1.7, 1.3, 1.1, 1.0]}}, "log10_rate_per_site_per_second_if_it_were_the_only_reaction": {"r²SCAN+rVV10": [4.3, 4.3, 4.3, 4.2], "rev-vdW-DF2": [4.3, 4.3, 4.3, 4.2], "optB88-vdW": [4.2, 4.3, 4.2, 4.1], "spread": [0.1, 0.0, 0.1, 0.1]}}]}, "run_times": ["placing of the adsorbate's starts, by geometry alone: 6 s on 4 vCPUs (AMD EPYC).", "relaxations with a learned potential, and not DFT, 2 runs (76 atoms): 2 to 37 s each on one shared H100.", "anneals by molecular dynamics, and relaxations with a learned potential, and not DFT, 3 runs (76 atoms): 44 to 118 s each on one shared H100.", "search for poses with the learned potential PET-MAD-S 1.6.0 and D3 (76 atoms): 1,195 s on 16 vCPUs (AMD EPYC).", "r²SCAN+rVV10 relaxation, with the learned potential PET-MAD choosing the steps, 8 runs (64 to 76 atoms): 161 to 1,141 s each on 16 vCPUs (AMD EPYC, Intel Xeon).", "r²SCAN+rVV10 single point, with a search for lower electronic states, 8 runs (64 to 76 atoms): 696 to 1,710 s each on 16 vCPUs (AMD EPYC, Intel Xeon).", "r²SCAN+rVV10 relaxation of a molecule in the DFT code, with the learned potential PET-MAD choosing the steps (12 atoms): 29 s on 8 vCPUs (AMD EPYC).", "r²SCAN+rVV10 single point of a molecule in the DFT code, with a search for lower electronic states (12 atoms): 38 s on 8 vCPUs (AMD EPYC).", "search for the step's paths with the learned potential PET-MAD and D3(BJ), 3 runs (76 atoms): 1,377 to 2,481 s each on 16 vCPUs (AMD EPYC).", "r²SCAN+rVV10 search for saddles and their ends in the DFT code, with the learned potential PET-MAD choosing the steps, 2 runs (76 atoms): 516 to 1,686 s each on 32 vCPUs (AMD EPYC).", "rev-vdW-DF2 single point of a molecule in the DFT code, with a search for lower electronic states (12 atoms): 25 s on 8 vCPUs (AMD EPYC).", "optB88-vdW single point of a molecule in the DFT code, with a search for lower electronic states (12 atoms): 23 s on 8 vCPUs (AMD EPYC).", "RPBE single point of a molecule in the DFT code, with a search for lower electronic states (12 atoms): 14 s on 8 vCPUs (AMD EPYC).", "rev-vdW-DF2 single point, with a search for lower electronic states, 4 runs (64 to 76 atoms): 367 to 1,268 s each on 16 vCPUs (AMD EPYC, Intel Xeon).", "optB88-vdW single point, with a search for lower electronic states, 4 runs (64 to 76 atoms): 354 to 1,243 s each on 16 vCPUs (AMD EPYC, Intel Xeon).", "RPBE single point, with a search for lower electronic states, 4 runs (64 to 76 atoms): 293 to 508 s each on 16 vCPUs (AMD EPYC, Intel Xeon).", "rev-vdW-DF2 single points on 3 structures in the DFT code, with a search for lower electronic states (76 atoms): 3,233 s on 16 vCPUs (Intel Xeon).", "optB88-vdW single points on 3 structures in the DFT code, with a search for lower electronic states (76 atoms): 1,108 s on 16 vCPUs (AMD EPYC).", "RPBE single points on 3 structures in the DFT code, with a search for lower electronic states (76 atoms): 1,340 s on 16 vCPUs (Intel Xeon).", "r²SCAN+rVV10 force constants by finite differences in the DFT code, 2 runs (76 atoms): 3,606 to 4,109 s each on 16 vCPUs (AMD EPYC).", "r²SCAN+rVV10 force constants by finite differences in the DFT code (12 atoms): 311 s on 8 vCPUs (AMD EPYC)."]}